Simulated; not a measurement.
{"step": "cyclo[CH(SiH3)CHCHCHCH]* → cyclo[CH(SiH2)CHCHCHCH]* + H*", "face": "CoSi(100)", "about": "Part of a network of reactions for the thermal atomic layer deposition of CoSi on itself. The slab was cut from the crystal at rev-vdW-DF2's lattice (a = 4.419 Å), and is 7.5 Å thick, with its lowest 50% of atoms held and Co and Si outermost. In rev-vdW-DF2 it had the lowest surface energy, by only 1 to 3%, of 29 endings of 6 low-index faces that aren't polar, each in its smallest cell, at chemical potentials midway between those of the film's equilibria with its two neighbouring solids. In rev-vdW-DF2's tests of this slab with Cl, CO and an adatom, a finer k-mesh than the energies' moved an energy of adsorption by up to 0.008 eV (0.5%), a wider cell (where the site was the same) by 0.005 eV (0.3%), and more held layers by 0.01 eV (0.7%), where the percentages are of those energies' mean size. The clean slab has no moment in rev-vdW-DF2, but r²SCAN+rVV10 has a magnetic state that is 20 meV an atom lower, which isn't used.", "method": "Plane-wave PAW DFT in our DFT code. rev-vdW-DF2 made the structures and vibrations, from starts that learned potentials proposed, and r²SCAN+rVV10, optB88-vdW and RPBE are single points on those structures. optB88-vdW is close kin to rev-vdW-DF2, so their agreement shows little, and RPBE has no dispersion, so it binds large fragments too weakly. A star marks what is adsorbed. Each fragment is alone in its cell on a clean face, where a film that grows is crowded and rough. Energies are electronic, with no zero-point energy unless they say so. The slab is Co48Si48, with its lowest 48 atoms held, in a cell of 1.17 nm² by 25 Å, with a dipole correction. Its k-mesh is 2×2 shifted for structures and 3×3 for energies, which are extrapolated from a Gaussian smearing of 0.2 eV. Each energy had a search for lower electronic states. rev-vdW-DF2's also tested for a magnet, and the other methods have spin only where it found one. Wavenumbers are with the slab held still, so by the reduced mass the stretch of a bond to one of its atoms is too low, by up to about half where that atom is much the lighter. Reactants and products are each at their lowest found, and apart, from runs that aren't among those timed here. For a metal complex that any cycle doses, a whole silane, H2, O2, O3 and N2O, that is only among the forms in which it lands from the gas. Free molecules and solids were relaxed in rev-vdW-DF2 too, in cells and meshes of their own, and each method has one cutoff for them and the slab. Atoms count as bonded within 1.22 times the sum of their covalent radii plus 0.1 Å, and hollows of different stacking aren't told apart.", "search": "The learned potential PET-MAD began 18 scans and 40 guesses with the bonds half made, and refined the lowest, which it also tried at 24 other places. Another learned potential climbed from 32 copies of the lowest tops. DFT tried 4 of the lowest paths, and a lower one may exist. Moves between sites and conformers are taken to be faster than the step. One calculator jumped between all these structures, which is the likely cause of any warning on its trajectory's energy.", "known_errors": ["Against 15 barriers of small molecules on Ru, Rh, Ir and NiAl, derived from measurements (three are those of functionals that match molecular beams, one of them RPBE), the mean absolute error was 0.41 eV (46% of the mean size) in rev-vdW-DF2, 0.50 (55%) in r²SCAN+rVV10, 0.35 (39%) in optB88-vdW and 0.16 (18%) in RPBE. On average rev-vdW-DF2 put the 7 from the gas 0.56 eV (77%) too low, the 5 splittings on the surface 0.29 eV (31%) too low and the 3 recombinations 0.28 eV (22%) too high. In rev-vdW-DF2, 29 differences between them of over 0.2 eV (0.87 on average) were 58% off, and 86% had the right sign. So rev-vdW-DF2 missed our pass mark (0.2 eV and 25%, with differences under 50% off and 85% right in sign). RPBE met it. Trends between faces are barely tested. No measured case had a halogen, a precursor or a large ligand, or was on Mo or a silicide.", "A random 162 steps were searched again on PET-MAD alone, about three times as hard and from another seed. In rev-vdW-DF2 its top was over 0.1 eV lower (about 14% of a typical barrier) in 24, and that much higher in 11. Only 10 of the lower ones were converged saddles that lead to the products, and those were at most 0.5 eV lower.", "As a test of the program alone, VASP made r²SCAN+rVV10 single points on the same structures for 1099 steps of smaller fragments without spin. Its barriers differed from our DFT code's by a mean 0.004 eV (0.6% of their mean size), and by at most 0.03."], "outcome": "The top is a saddle that was converged on DFT's forces, with a negative curvature along its mode. DFT relaxations from its two sides gave the structures before and after it. Those could stop at 0.05 eV/Å, so either may be a shelf and no true minimum.", "top_above_the_reactants_eV": {"rev-vdW-DF2": 0.15, "r²SCAN+rVV10": 0.18, "optB88-vdW": 0.18, "RPBE": 0.17, "range": "0.03 eV, 18% of their mean size (0.03 eV without RPBE)"}, "top_above_the_free_molecule_eV": {"rev-vdW-DF2": -1.96, "r²SCAN+rVV10": -2.24, "optB88-vdW": -1.83, "RPBE": -0.56, "range": "1.68 eV, 102% of their mean size (0.41 eV without RPBE)", "signs": "agree"}, "reaction_energy_eV": {"rev-vdW-DF2": -0.72, "r²SCAN+rVV10": -0.83, "optB88-vdW": -0.5, "RPBE": -0.44, "range": "0.39 eV, 63% of their mean size (0.33 eV without RPBE)", "signs": "agree"}, "rates": {"about": "By transition-state theory, at kT/h over the highest in free energy of the top and the two sides, with no tunnelling, diffusion or count of equivalent paths. Where two fragments meet, a constant is per site, and is to be multiplied by both coverages. The adsorbate's atoms vibrate harmonically on a rigid slab, with imaginary modes and those under 50 cm⁻¹ raised to that, which understates the entropy of what is loosely bound.", "°C": [200, 300, 400], "forward": {"rev-vdW-DF2_zero_point_change_to_the_top_eV": -0.06, "rev-vdW-DF2_prefactor_over_the_top_at_300_°C_per_s": "1.5e+13", "log10_rate_constant_per_s": {"rev-vdW-DF2": [12.1, 12.4, 12.5], "r²SCAN+rVV10": [11.9, 12.2, 12.4], "optB88-vdW": [11.9, 12.1, 12.4], "RPBE": [12.0, 12.2, 12.4], "range": [0.2, 0.3, 0.1], "range_without_RPBE": [0.2, 0.3, 0.1]}}, "backward": {"rev-vdW-DF2_zero_point_change_to_the_top_eV": -0.05, "rev-vdW-DF2_prefactor_over_the_top_at_300_°C_per_s": "3.5e+14", "log10_rate_constant_per_s": {"rev-vdW-DF2": [5.6, 7.3, 8.5], "r²SCAN+rVV10": [4.2, 6.1, 7.5], "optB88-vdW": [7.7, 9.0, 9.9], "RPBE": [8.5, 9.6, 10.5], "range": [4.3, 3.5, 3.0], "range_without_RPBE": [3.5, 2.9, 2.4]}}, "from_the_gas": {"about": "Of an ideal gas that is trapped at every collision, and then either leaves or takes this step, on 15 sites a nm².", "collisions_per_site_and_s_at_10_Pa": [8200.0, 7500.0, 6900.0], "log10_chance_per_collision": {"rev-vdW-DF2": [0.0, 0.0, 0.0], "r²SCAN+rVV10": [0.0, 0.0, 0.0], "optB88-vdW": [0.0, 0.0, 0.0], "RPBE": [-0.1, -0.4, -0.9], "range": [0.1, 0.4, 0.9], "range_without_RPBE": [0.0, 0.0, 0.0]}}}, "in_rev-vdW-DF2": {"apart": {"cyclo[CH(SiH3)CHCHCHCH]*": "Si to 1 Co and 1 Si; H to 1 Co; C to 1 Co (×2)", "H*": "H to 1 Co and 1 Si", "cyclo[CH(SiH2)CHCHCHCH]*": "Si to 2 Co and 3 Si; H to 1 Co; C to 1 Co (×3); C to 1 Si"}, "along_the_path": {"before": {"eV_against_the_top_on_the_structures_mesh": -0.15, "parting_Si1–H4_Å": 1.83, "bonded": "Si to 1 Co and 1 Si; H to 1 Co; C to 1 Co (×2)"}, "top": {"eV_against_the_top_on_the_structures_mesh": 0.0, "parting_Si1–H4_Å": 2.35, "bonded": "Si to 1 Co and 1 Si; H to 1 Co; C to 1 Co (×2)"}, "after": {"eV_against_the_top_on_the_structures_mesh": -0.02, "parting_Si1–H4_Å": 2.56, "bonded": "Si to 1 Co and 1 Si; H to 2 Co; C to 1 Co (×2)"}}, "at_the_top": {"bonds_to_the_slab_Å": {"Si1–Co(s)": [2.27], "Si1–Si(s)": [2.91], "H4–Co(s)": [1.54], "C11–Co(s)": [2.05], "C13–Co(s)": [2.23]}, "own_bonds_Å": {"Si1–H2": 1.51, "Si1–H3": 1.5, "Si1–C5": 1.94, "C5–C7": 1.49, "C7–C9": 1.36, "C9–C11": 1.46, "C5–C13": 1.53, "C11–C13": 1.45}, "bader_charge_e": -0.25, "bader_charges_e": {"Si1": 2.04, "C5": -0.58, "C7": -0.04, "C9": -0.04, "C11": -0.12, "C13": -0.21}, "work_function_eV": {"clean": 4.79, "with_it": 4.5}, "d_band_centre_of_the_bonded_atoms_when_clean_eV": -1.05, "largest_move_of_a_slab_atom_Å": 0.21, "wavenumbers_cm-1": "396i 55 69 96 135 184 244 276 318 354 383 493 576 595 712 731 757 780 802 830 895 914 919 946 973 1006 1032 1037 1090 1135 1234 1290 1343 1512 1746 2058 2077 2848 3054 3067 3091 3111", "structure_Å": "Si1 0.00 0.00 2.22; H2 -0.78 -1.18 2.73; H3 1.18 0.13 3.15; H4 1.84 0.06 0.75; C5 -1.10 1.51 2.76; H6 -1.41 1.14 3.76; C7 -0.46 2.84 2.92; H8 0.56 2.97 3.29; C9 -1.32 3.84 2.60; H10 -1.12 4.91 2.69; C11 -2.59 3.29 2.14; H12 -3.53 3.76 2.41; C13 -2.42 1.85 2.06; H14 -3.28 1.19 2.21; Si(s) -1.65 0.85 -0.03; Co(s) 0.50 -0.13 0.01; Co(s) -2.64 2.92 0.12"}}, "doubts": ["Some of these results are doubtful; see the notes after them."], "notes_on_the_results": {"doubts": ["On PET-MAD the molecule broke as it landed in 40 of 112 tries, so it probably also has a faster way to split than this one."]}, "run_times": ["a search for a fragment's poses with the learned potential PET-MAD (110 atoms): 1,758 s on 16 vCPUs (AMD EPYC).", "a search for a step's saddles with the learned potential PET-MAD (110 atoms): 1,176 s on 16 vCPUs (AMD EPYC).", "rev-vdW-DF2 search for a saddle and its ends in our DFT code, with the learned potential PET-MAD choosing the steps, 3 runs (110 atoms): 280 to 859 s each on 16 vCPUs (AMD EPYC).", "rev-vdW-DF2 relaxation of a slab in our DFT code (96 atoms): 26 s on 16 vCPUs (AMD EPYC).", "rev-vdW-DF2 single point on a slab in our DFT code, with a search for lower electronic states, 3 runs (96 to 110 atoms): 18 to 514 s each on 16 vCPUs (AMD EPYC).", "r²SCAN+rVV10 single point on a slab in our DFT code, with a search for lower electronic states, 2 runs (96 to 110 atoms): 173 to 281 s each on 16 vCPUs (AMD EPYC).", "optB88-vdW single point on a slab in our DFT code, with a search for lower electronic states, 2 runs (96 to 110 atoms): 42 to 89 s each on 16 vCPUs (AMD EPYC).", "RPBE single point on a slab in our DFT code, with a search for lower electronic states, 2 runs (96 to 110 atoms): 36 to 78 s each on 16 vCPUs (AMD EPYC).", "searches for saddles and their ends with a learned potential, and not DFT (110 atoms): 23 s on one shared H100.", "rev-vdW-DF2 force constants of an adsorbate by finite differences in our DFT code, 3 runs (110 atoms): 625 to 745 s each on 16 vCPUs (AMD EPYC)."]}